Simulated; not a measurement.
{"material": "amorphous SiO₂/largely crystalline HfO₂ with an oxide layer of 50% La and 50% Sr", "family": "dipole layers between amorphous silica and largely crystalline hafnia", "design": {"dopant": "La", "codopant": "Sr", "share": 50}, "added_cations_1e14_per_cm2": {"La": 3.63, "Sr": 3.63}, "method": "Learned potentials made this structure. NEP89 quenched the two films, and PET-MAD relaxed them, and then, with every mass set to 25 u, melted the middle of the stack at 5000 K, held it at 3200 K for 4.5 ps, cooled it to 1400 K in 9 ps and then to 100 K, and relaxed it. r²SCAN at 500 eV (PAW, Γ point, dipole correction) then relaxed it for up to 12 steps, towards 0.12 eV/Å. Atoms tagged 0 stayed where the potentials put them, and those tagged 2 moved as one body. The undoped stacks' and crystalline oxides' values were calculated beforehand in the DFT code, with the same PAW files. A threshold shift is the vacuum step of a blank, which is the same stack with a layer of HfO₂, less this stack's.", "check_against_measurements": "This method missed its check: for six elements, differences between mean shifts were 0.32 V off, where 0.25 was allowed and predicting no change gives 0.44. That supports a large change's direction, and not its size. The other quantities are unchecked. Measured with Sr alone, in other stacks: the most negative of five caps of unknown dose (Kirsch et al., Applied Physics Letters, 2008), whose shifts were 0.25 to 0.6 V in size (Sivasubramani et al., VLSI Symposium 2007).", "limits": "There is no silicon channel, gate metal or fixed charge, and the layer was put at the interface by hand. The potentials have no explicit long-range electrostatics. PET-MAD's energies favour large dipoles more than r²SCAN's do, so it probably exaggerates differences between layers. The slab's free faces can set its gap. The melt's height is fixed by an assumed volume for each oxide, which the added thickness mostly repeats.", "note": "This is one small glass. Its step scatters from glass to glass by 0.6 to 1.2 V, depending on the layer, so only the mean of many is a prediction. A state's shares are as the DFT code divides it among the atoms, and another division would give other shares.", "zero_of_the_shifts": "The blank only adds HfO₂ to HfO₂, which should shift nothing, yet its vacuum step lies 0.26 ± 0.05 V from that of the stack with no layer, for an unknown cause. So the zero of these shifts is unsure by about that much, and those from the blank were mostly more negative than the measured ones.", "threshold_shift_of_all_cells_V": {"mean": -0.976, "standard_error": 0.083, "cells": 127, "mean_from_the_stack_with_no_layer": -0.716}, "r2SCAN": {"vacuum_step_hafnia_less_silica_eV": -0.942, "slab_gap_eV": 4.168, "highest_filled_state_shares": {"O": 0.94, "Si": 0.01, "Hf": 0.03, "Sr": 0.0, "La": 0.02}, "lowest_empty_state_shares": {"O": 0.5, "Si": 0.04, "Hf": 0.05, "Sr": 0.12, "La": 0.3}, "threshold_shift_V": -0.916, "largest_force_left_eV_per_angstrom": 0.475, "dopants": {"La": {"effective_coordination_number": 4.77, "oxygen_bond_angstrom": 2.384, "share_of_its_oxygens_on_Si": 0.48, "share_of_its_oxygens_on_Hf": 0.57}, "Sr": {"effective_coordination_number": 5.18, "oxygen_bond_angstrom": 2.521, "share_of_its_oxygens_on_Si": 0.79, "share_of_its_oxygens_on_Hf": 0.32}}, "Si_O_Si_bridges": 40, "oxygens_on_one_Si": 16, "O_O_bonds": 0}, "structure_from_the_learned_potentials": {"cell_angstrom": [10.5, 10.5, 29.0], "elements": "O O Si O Si O O O O O Si Si O O O O O O O Si O O Si O O O O O Si O O O O Si O Si O Si O O Si O O O Si O O O Si O Si Si Si Si Si O O O O O O O O O Si Si Si Si O Si O Si Hf O O O Hf Hf O O O O O O Hf Hf O O O O O O O O O O O O O O O Hf Hf O O Hf Hf O O Hf Hf O O O Hf O O Hf Hf Hf O Hf O O O O O Hf O O Hf Hf O Hf O O O O Hf Hf O O Hf Hf Sr O O O La La O O O O O O Sr La La Sr Sr O", "tags": "000100110111100000111011001101010000010101100100101111111100111110000000112212212121222121111221222222112111122221221122112121122211211112121112111111111111111111", "positions_angstrom": [[3.497, 2.172, 6.136], [4.709, 10.22, 8.463], [0.591, 2.062, 8.498], [7.494, 2.586, 9.363], [2.102, 1.363, 6.146], [1.678, 7.81, 5.038], [0.954, 1.99, 10.072], [3.461, 1.053, 10.383], [9.574, 1.588, 8.154], [8.569, 0.265, 10.271], [6.711, 3.996, 9.643], [8.824, 5.501, 11.49], [5.378, 3.596, 10.568], [1.025, 2.388, 5.48], [9.637, 4.157, 6.229], [4.038, 8.484, 5.69], [7.383, 0.137, 8.105], [5.687, 0.768, 6.296], [4.795, 8.144, 10.759], [4.335, 4.71, 11.305], [9.488, 6.558, 10.433], [10.448, 8.305, 8.771], [4.784, 0.961, 9.475], [7.48, 4.941, 10.702], [1.365, 6.654, 7.418], [8.922, 6.267, 7.849], [7.825, 8.368, 9.458], [2.357, 7.801, 9.682], [2.509, 8.99, 5.796], [7.475, 9.169, 11.95], [2.26, 10.498, 5.271], [6.018, 0.315, 10.426], [4.19, 7.248, 8.066], [8.236, 1.189, 8.973], [9.948, 6.637, 5.503], [6.011, 10.142, 7.437], [7.526, 5.428, 5.809], [3.927, 7.311, 9.692], [5.747, 3.474, 6.21], [1.405, 10.138, 11.357], [4.978, 2.168, 6.75], [9.712, 4.15, 11.672], [9.845, 1.621, 12.641], [4.911, 2.234, 8.393], [9.001, 5.64, 6.357], [2.267, 1.697, 12.514], [5.216, 6.1, 6.17], [1.629, 1.094, 7.694], [9.899, 3.181, 12.986], [0.963, 3.523, 7.858], [1.915, 1.108, 11.026], [9.123, 7.373, 9.073], [1.069, 8.348, 15.395], [2.42, 3.227, 13.07], [7.322, 9.647, 10.446], [4.007, 5.749, 10.134], [5.116, 5.204, 12.615], [0.901, 3.666, 13.555], [6.573, 4.87, 8.263], [2.074, 9.091, 7.348], [4.952, 9.005, 14.428], [3.451, 3.454, 14.259], [8.748, 3.526, 14.078], [4.694, 2.495, 19.982], [5.776, 10.472, 14.775], [6.244, 4.941, 6.656], [4.938, 7.596, 6.698], [1.471, 7.997, 8.344], [6.199, 8.6, 6.97], [1.042, 6.544, 5.819], [1.518, 5.007, 5.536], [0.704, 3.779, 6.255], [9.76, 8.996, 19.859], [6.569, 10.258, 18.293], [6.405, 6.434, 22.147], [9.905, 3.911, 21.957], [6.391, 3.664, 19.837], [8.155, 5.318, 22.439], [8.15, 9.198, 23.893], [8.163, 10.359, 20.332], [6.405, 3.909, 21.955], [8.152, 5.033, 20.305], [2.904, 6.433, 22.148], [8.444, 6.201, 12.872], [4.654, 5.319, 22.439], [1.153, 0.071, 22.425], [8.158, 6.759, 23.959], [1.198, 2.525, 19.804], [9.904, 1.19, 22.139], [0.374, 7.375, 16.475], [8.075, 7.824, 20.154], [10.084, 7.311, 18.904], [4.62, 5.031, 20.328], [4.652, 9.199, 23.897], [4.654, 6.758, 23.962], [3.153, 2.168, 18.032], [6.401, 9.162, 21.943], [4.652, 3.945, 23.908], [9.904, 6.436, 22.137], [4.652, 1.503, 23.954], [9.904, 9.165, 21.941], [6.405, 7.908, 23.53], [4.718, 6.373, 18.69], [4.687, 10.378, 20.232], [2.904, 9.159, 21.943], [8.085, 6.308, 18.671], [9.927, 3.606, 19.745], [9.53, 10.086, 18.159], [3.182, 4.962, 18.155], [1.153, 5.319, 22.438], [9.904, 7.906, 23.524], [1.155, 3.945, 23.91], [1.154, 1.502, 23.956], [6.329, 5.075, 18.401], [2.904, 7.908, 23.53], [2.903, 1.186, 22.138], [1.208, 4.949, 16.474], [4.822, 1.048, 18.414], [9.904, 2.652, 23.537], [6.404, 2.652, 23.535], [9.71, 2.238, 18.099], [3.732, 8.951, 16.164], [8.153, 3.945, 23.911], [1.138, 5.054, 20.1], [2.902, 3.909, 21.954], [4.695, 7.798, 20.14], [2.454, 7.394, 18.87], [4.652, 0.07, 22.423], [1.149, 6.758, 23.959], [6.404, 1.186, 22.141], [8.116, 1.139, 18.692], [2.969, 3.584, 19.692], [8.153, 1.503, 23.958], [3.043, 8.987, 19.855], [1.17, 9.949, 20.09], [2.463, 7.652, 14.843], [8.159, 2.53, 20.147], [1.152, 9.198, 23.896], [1.058, 6.053, 18.256], [8.154, 0.072, 22.424], [6.483, 2.29, 18.187], [4.267, 7.137, 16.786], [6.412, 8.944, 19.828], [2.904, 2.652, 23.533], [8.479, 8.81, 16.362], [6.43, 7.577, 18.324], [7.34, 10.24, 14.935], [2.928, 4.013, 11.723], [3.19, 5.271, 15.678], [1.174, 0.957, 17.961], [9.696, 4.906, 18.182], [4.906, 0.247, 16.179], [3.457, 9.874, 18.074], [5.372, 0.963, 13.572], [8.144, 6.463, 16.604], [1.782, 9.687, 16.073], [6.282, 7.286, 12.833], [9.768, 9.929, 12.492], [9.574, 5.231, 15.569], [6.369, 3.066, 13.205], [3.923, 9.85, 12.3], [10.388, 8.822, 14.4]]}, "structure_after_r2SCAN": {"cell_angstrom": [10.5, 10.5, 29.0], "elements": "O O Si O Si O O O O O Si Si O O O O O O O Si O O Si O O O O O Si O O O O Si O Si O Si O O Si O O O Si O O O Si O Si Si Si Si Si O O O O O O O O O Si Si Si Si O Si O Si Hf O O O Hf Hf O O O O O O Hf Hf O O O O O O O O O O O O O O O Hf Hf O O Hf Hf O O Hf Hf O O O Hf O O Hf Hf Hf O Hf O O O O O Hf O O Hf Hf O Hf O O O O Hf Hf O O Hf Hf Sr O O O La La O O O O O O Sr La La Sr Sr O", "tags": "000100110111100000111011001101010000010101100100101111111100111110000000112212212121222121111221222222112111122221221122112121122211211112121112111111111111111111", "positions_angstrom": [[3.497, 2.172, 6.136], [4.709, 10.22, 8.463], [0.591, 2.062, 8.498], [7.497, 2.586, 9.357], [2.102, 1.363, 6.146], [1.678, 7.81, 5.038], [0.995, 1.989, 10.061], [3.484, 1.014, 10.399], [9.574, 1.588, 8.154], [8.6, 0.27, 10.255], [6.716, 3.991, 9.626], [8.867, 5.511, 11.448], [5.399, 3.619, 10.567], [1.025, 2.388, 5.48], [9.637, 4.157, 6.229], [4.038, 8.484, 5.69], [7.383, 0.137, 8.105], [5.687, 0.768, 6.296], [4.788, 8.174, 10.738], [4.343, 4.695, 11.318], [9.5, 6.565, 10.392], [10.448, 8.305, 8.771], [4.798, 0.945, 9.488], [7.511, 4.901, 10.701], [1.365, 6.654, 7.418], [8.922, 6.267, 7.849], [7.816, 8.368, 9.41], [2.35, 7.782, 9.679], [2.509, 8.99, 5.796], [7.56, 9.131, 11.891], [2.26, 10.498, 5.271], [6.065, 0.301, 10.385], [4.19, 7.248, 8.066], [8.236, 1.189, 8.973], [9.948, 6.637, 5.503], [6.011, 10.142, 7.437], [7.526, 5.428, 5.809], [3.923, 7.321, 9.692], [5.747, 3.474, 6.21], [1.395, 10.107, 11.349], [4.978, 2.168, 6.75], [9.811, 4.201, 11.614], [9.9, 1.686, 12.492], [4.911, 2.234, 8.393], [9.001, 5.64, 6.357], [2.311, 1.633, 12.518], [5.216, 6.1, 6.17], [1.629, 1.094, 7.694], [10.003, 3.208, 12.906], [0.963, 3.523, 7.858], [1.925, 1.063, 11.016], [9.122, 7.39, 9.05], [1.747, 8.542, 15.121], [2.499, 3.154, 13.061], [7.361, 9.656, 10.417], [4.03, 5.769, 10.175], [5.078, 5.19, 12.669], [0.99, 3.649, 13.52], [6.573, 4.87, 8.263], [2.074, 9.091, 7.348], [5.576, 9.115, 14.167], [3.513, 3.356, 14.259], [8.921, 3.56, 14.052], [5.45, 2.638, 19.702], [6.357, 10.594, 14.392], [6.244, 4.941, 6.656], [4.938, 7.596, 6.698], [1.471, 7.997, 8.344], [6.199, 8.6, 6.97], [1.042, 6.544, 5.819], [1.518, 5.007, 5.536], [0.704, 3.779, 6.255], [10.531, 9.158, 19.542], [7.33, 10.412, 17.987], [7.161, 6.561, 21.856], [10.661, 4.038, 21.666], [7.14, 3.828, 19.542], [8.91, 5.446, 22.148], [8.906, 9.325, 23.602], [8.915, 10.513, 20.04], [7.16, 4.037, 21.664], [8.882, 5.177, 20.042], [3.66, 6.56, 21.857], [8.429, 6.175, 12.816], [5.41, 5.447, 22.148], [1.909, 0.198, 22.134], [8.913, 6.886, 23.668], [1.939, 2.639, 19.512], [10.659, 1.318, 21.848], [1.597, 7.368, 16.238], [8.829, 7.994, 19.839], [10.901, 7.461, 18.661], [5.364, 5.175, 20.012], [5.408, 9.326, 23.606], [5.41, 6.885, 23.671], [3.903, 2.298, 17.764], [7.157, 9.289, 21.652], [5.408, 4.072, 23.617], [10.66, 6.563, 21.846], [5.408, 1.63, 23.662], [10.66, 9.292, 21.65], [7.161, 8.036, 23.238], [5.427, 6.529, 18.379], [5.445, 10.515, 19.935], [3.66, 9.287, 21.652], [8.858, 6.484, 18.434], [10.694, 3.727, 19.508], [10.23, 10.212, 17.831], [3.897, 5.094, 17.842], [1.909, 5.446, 22.147], [10.66, 8.034, 23.233], [1.911, 4.072, 23.619], [1.909, 1.63, 23.665], [7.097, 5.249, 18.109], [3.66, 8.035, 23.239], [3.659, 1.313, 21.846], [1.842, 4.824, 16.273], [5.558, 1.205, 18.148], [10.66, 2.779, 23.246], [7.16, 2.779, 23.244], [10.436, 2.41, 17.774], [4.385, 9.113, 15.902], [8.908, 4.072, 23.62], [1.906, 5.154, 19.853], [3.658, 4.036, 21.663], [5.473, 7.942, 19.843], [3.27, 7.457, 18.697], [5.408, 0.197, 22.132], [1.905, 6.885, 23.668], [7.159, 1.313, 21.85], [8.868, 1.302, 18.409], [3.708, 3.719, 19.405], [8.909, 1.63, 23.666], [3.791, 9.116, 19.576], [1.921, 10.086, 19.781], [3.116, 8.08, 14.265], [8.91, 2.675, 19.866], [1.908, 9.325, 23.604], [1.838, 6.171, 17.981], [8.91, 0.2, 22.133], [7.224, 2.446, 17.899], [4.892, 7.272, 16.446], [7.154, 9.1, 19.538], [3.66, 2.779, 23.242], [8.713, 9.007, 16.2], [7.157, 7.757, 17.988], [7.957, 10.398, 14.427], [2.953, 3.968, 11.713], [3.693, 5.392, 15.308], [1.905, 1.114, 17.62], [10.43, 5.056, 17.995], [5.661, 0.322, 15.902], [4.171, 10.013, 17.792], [5.755, 1.097, 13.309], [9.068, 6.69, 16.412], [2.439, 9.898, 15.804], [6.323, 7.268, 12.64], [9.736, 9.977, 12.612], [10.14, 4.975, 15.571], [6.677, 3.211, 13.001], [3.84, 9.759, 12.406], [10.863, 8.914, 14.389]]}, "run_times": ["melt and quench of 2 cells with the learned potential PET-MAD, 64 runs (162 atoms): 2,197 to 5,242 s each on 4 vCPUs (AMD EPYC, Intel Xeon).", "r²SCAN relaxation, 128 runs (162 atoms): 117 to 1,333 s each on 16 vCPUs (AMD EPYC, Intel Xeon).", "HSE06 single point, 4 runs (162 atoms): 443 to 691 s each on 16 vCPUs (AMD EPYC)."]}